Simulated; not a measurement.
{"formula": "LiFeAs", "space_group": "P4/nmm", "property": "Raman spectrum", "method": {"name": "harmonic modes at Γ, from force constants by displacements in r²SCAN", "program": "The DFT code, with our own scripts for the modes and their symmetries", "known_error": "In our tests on 8 metals, half of 23 measured Raman lines were met within 2.1%, but three were 13 to 15% off."}, "notes": ["Only a few kinds of bond are examined in naming a mode's motion, so it may also stretch others.", "The lines' areas aren't calculated.", "The magnetic order has less symmetry than the atoms, and the modes are averaged over its domains, so any splitting that it causes is left out.", "Scattering by magnons is left out.", "The k-points can move a metal's low modes far: in our tests a denser mesh raised one by half in one metal, and made a large imaginary one real in another.", "The remaining notes are on the crystal's structure and ground state.", "In square sheets of Fe in tetrahedra, r²SCAN gives moments that are too large, and often a gap. Real crystals with such sheets are mostly metals, with smaller moments or, as in FeSe and LiFeAs, no magnetic order.", "r²SCAN can give a metal moments that are too large, or that the real one lacks, and can choose the wrong order."], "caution": "Some of these results are doubtful; see the notes after them.", "values": {"lines_allowed_by_symmetry": 6, "strongest_line_cm-1": null, "strongest_line_percent_of_area": null, "strongest_line_efficiency_1e-9_per_cm_per_sr": null, "total_efficiency_1e-9_per_cm_per_sr": null, "lines": [{"frequency_cm-1": 126, "symmetry": "Eg", "kinetic_energy_and_motion": "As 77%, Fe 21%"}, {"frequency_cm-1": 188, "symmetry": "A1g", "kinetic_energy_and_motion": "As 99%"}, {"frequency_cm-1": 211, "symmetry": "B1g", "kinetic_energy_and_motion": "Fe 100%; stretches Fe–As"}, {"frequency_cm-1": 231, "symmetry": "Eg", "kinetic_energy_and_motion": "Li 56%, Fe 39%"}, {"frequency_cm-1": 278, "symmetry": "Eg", "kinetic_energy_and_motion": "Li 42%, Fe 39%, As 19%; stretches Fe–As"}, {"frequency_cm-1": 331, "symmetry": "A1g", "kinetic_energy_and_motion": "Li 99%"}], "optical_modes_by_where_symmetry_allows_them": {"Raman": "2A1g + B1g + 3Eg", "infrared": "2A2u + 2Eu"}}, "structure": {"origin_choice": 2, "cell": {"a": 3.864, "c": 6.322}, "sites": [["Li", "2c", 0.25, 0.25, 0.3425], ["Fe", "2a", 0.75, 0.25, 0], ["As", "2c", 0.25, 0.25, 0.7628]], "relaxed_in": "r²SCAN", "starting_structure": "a measured one from the Crystallography Open Database"}, "ground_state": {"method": "r²SCAN", "program": "dft", "energy_above_hull_meV_per_atom": 0, "magnetic_order": "antiferromagnetic"}, "notes_on_the_results": {"notes": ["This crystal's measured lines, matched by symmetry and order, are from Um et al. (arXiv:1109.5797; at 300 K).", "In r²SCAN the crystal has no gap, so any laser would be in resonance.", "A separate calculation of its harmonic spectrum, by frozen waves, found no imaginary mode at its own wavevectors.", "The remaining notes are on the crystal's structure and ground state.", "Its volume ends 5% larger than in the measured structure from which it began, which is beyond the usual error.", "Learned potentials relaxed some other structures of this formula and put them higher, and DFT didn't calculate them, so one may still be lower.", "In its magnetic order, a distortion strains the crystal by up to 2.1%, which is averaged out in the structure that is given."]}, "run_times": {"this_property": ["r²SCAN finite-difference Γ-point phonons with their ground state (12 atoms, 480 k-points, spin-polarised): 21 min on 16 vCPUs (Intel Xeon)."]}}